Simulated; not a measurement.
{"material": "ScB₂ on InGaP₂(001)", "family": "metallic compounds on III–V and II–VI semiconductors", "design": {"semiconductor": "InGaP2", "face": "(001)", "contact": "ScB2"}, "name": "ScB₂ on InGaP₂(001)", "semiconductor": "InGaP2", "semiconductor_face": "(001)", "contact": "ScB2", "contact_structure": "relaxed from COD 1510831", "contact_space_group": "P6/mmm", "spin": "none, so any magnetic order is left out", "terminating_element": null, "segregated_element": null, "method": "Periodic cells of alternating semiconductor and contact, each with two interfaces and its own orientation of the contact, which takes the strain. The learned potential PET-MAD chose each cell's endings and arrangement. Our DFT code then relaxed all but the semiconductor's middle in r²SCAN (PAW, 480 eV). A barrier joins r²SCAN's Fermi level to the bulk's HSE06 band edges through the electrostatic potential in that middle, with spin–orbit coupling in the valence edge. It and the interface energy are means of the cell's two interfaces. The interface energy is against the bulk semiconductor and the strained contact, whose strain energy is the learned potential's, at the chemical potentials given, which are in the middle of any range that is left free, and against the pure element for any added atoms. That with no reservoir has each cell at the potentials that favour it least, of those that the two crystals allow with the difference between the two mixed elements held as given. A relaxation has settled once its forces are under 0.12 eV/Å and the next step promises under 0.03 eV, or once they are under 0.35 eV/Å and two steps have gained under 0.03 eV.", "check_against_measurements": {"summary": "This method failed its comparison with measurements on such contacts. Against 47 published barriers of cleanly laid contacts on III–V crystals, nearly all pure metals and two on an antimony-covered face, it was 0.30 eV off (root mean square), and 0.19 eV too low on average. The difference between two contacts on one crystal was 0.22 eV off, which is worse than the 0.17 eV of predicting none, though the difference between two semiconductors under one metal did beat that. These compounds, the ordered alloys and interface energies are unchecked. So these values are this method's, and aren't known to be a real contact's.", "properties": {}}, "notes": ["with one cell, the barrier is that of the arrangement found, and another search could give a different one", "every interface is clean and at 0 K; the search lets the outer 3 to 4 Å of each crystal mix, which for a reactive metal can take up most or all of the contact, as that may be only 11 Å thick", "the search is short and can miss the lowest arrangement, and the barriers have no image lowering or band bending", "the k-mesh is shifted to leave out the zone's centre, so states at a band's very edge aren't sampled; a negative barrier means that the Fermi level lies in the band, and its size is rough", "VASP supplied the band edges' small steps from the k-mesh to the true extrema, and the spin–orbit shift", "the two mixed elements' chemical potentials differ as the energies of formation of InP and GaP do, or as nearly as the contact allows", "InGaP₂ is an ordered crystal, which stands for the alloy with equal parts"], "caution": "Some of these results are doubtful; see the notes after them.", "electron_barrier_eV": 0.49, "hole_barrier_eV": 1.25, "hse06_band_gap_eV": 1.73, "interface_energy_J_per_m2": 0.51, "interface_energy_with_no_reservoir_J_per_m2": 1.95, "values_are": "means over the cells", "cells_without_a_result": 0, "barrier_standard_error_eV": 0.14, "barrier_standard_error_is": "from the 0.14 eV by which such a contact's cells usually scatter", "chemical_potentials_against_the_elements_eV": {"In": -0.35, "Ga": -0.64, "P": -0.35, "Sc": -1.37, "B": -0.69}, "cells": [{"contact_face": "(0001)", "contact_strains_percent": [4.0, 0.1], "area_angstrom2": 80.1, "formula": "B72Ga20In20P46Sc45", "electron_barrier_eV": 0.49, "hole_barrier_eV": 1.25, "interface_energy_J_per_m2": 0.51, "rough_electron_barriers_at_the_semiconductors_upper_and_lower_faces_from_the_field_in_its_middle_eV": [0.55, 0.43], "k_mesh": [6, 2, 1], "largest_force_eV_per_angstrom": 0.079, "relaxation_settled": true, "thickest_mixed_layer_angstrom": 0.0, "contact_atoms": 117, "contact_atoms_over_3.6_angstrom_from_the_semiconductors": 97, "structure_from_the_learned_potential": {"lattice_angstrom": [[4.002, 4.002, 0.0], [-12.006, 8.004, 0.0], [-5.077, 1.071, 40.916]], "species": ["B", "B", "B", "B", "B", "B", "B", "B", "B", "B", "B", "B", "B", "B", "B", "B", "B", "B", "Sc", "Sc", "Sc", "Sc", "Sc", "Sc", "Sc", "Sc", "Sc", "P", "P", "P", "P", "P", "In", "In", "In", "In", "In", "P", "P", "P", "P", "P", "Ga", "Ga", "Ga", "Ga", "Ga", "P", "P", "P", "P", "P", "In", "In", "In", "In", "In", "P", "P", "P", "P", "P", "Ga", "Ga", "Ga", "Ga", "Ga", "P", "P", "P", "P", "P", "In", "In", "In", "In", "In", "P", "P", "P", "P", "P", "Ga", "Ga", "Ga", "Ga", "Ga", "P", "P", "P", "P", "P", "In", "In", "In", "In", "In", "P", "P", "P", "P", "P", "Ga", "Ga", "Ga", "Ga", "Ga", "P", "P", "P", "P", "P", "P", "Sc", "Sc", "Sc", "Sc", "Sc", "Sc", "Sc", "Sc", "Sc", "B", "B", "B", "B", "B", "B", "B", "B", "B", "B", "B", "B", "B", "B", "B", "B", "B", "B", "Sc", "Sc", "Sc", "Sc", "Sc", "Sc", "Sc", "Sc", "Sc", "B", "B", "B", "B", "B", "B", "B", "B", "B", "B", "B", "B", "B", "B", "B", "B", "B", "B", "Sc", "Sc", "Sc", "Sc", "Sc", "Sc", "Sc", "Sc", "Sc", "B", "B", "B", "B", "B", "B", "B", "B", "B", "B", "B", "B", "B", "B", "B", "B", "B", "B", "Sc", "Sc", "Sc", "Sc", "Sc", "Sc", "Sc", "Sc", "Sc"], "cartesian_positions_angstrom": [[2.586, 4.066, -15.096], [-2.265, 3.638, -15.095], [-6.701, 8.077, -15.092], [-5.853, 4.496, -15.092], [-9.834, 7.208, -15.084], [-4.974, 7.628, -15.079], [-10.282, 8.941, -15.074], [0.852, 4.518, -15.073], [-0.511, 3.178, -15.058], [-1.396, 6.749, -15.056], [-2.724, 5.397, -15.051], [-3.616, 8.962, -15.047], [-8.954, 10.291, -15.037], [0.398, 6.298, -15.039], [-0.07, 1.399, -15.037], [-7.165, 9.86, -15.032], [-8.05, 6.744, -15.033], [-4.516, 5.842, -15.038], [1.264, 2.686, -13.398], [-0.89, 4.968, -13.402], [-3.252, 7.192, -13.393], [-5.392, 9.489, -13.369], [-7.7, 11.658, -13.351], [-8.402, 8.499, -13.348], [-4.047, 4.067, -13.352], [-6.27, 6.229, -13.33], [-1.845, 1.887, -13.32], [-10.016, 7.966, -11.459], [-5.873, 4.113, -11.465], [-2.168, 3.92, -11.465], [-6.15, 7.996, -11.455], [2.195, 4.044, -11.458], [-2.004, 6.018, -9.963], [-9.97, 9.998, -9.904], [-6.02, 10.001, -9.85], [-6.016, 6.032, -9.817], [-1.986, 1.997, -9.818], [-0.032, 5.991, -8.359], [-3.97, 6.027, -8.353], [0.038, 2.023, -8.336], [-8.012, 10.007, -8.312], [-8.022, 5.996, -8.308], [-8.01, 8.005, -7.006], [-3.998, 4.006, -7.049], [-3.988, 8.002, -7.005], [0.006, 0.018, -7.021], [-0.003, 4.013, -7.015], [-10.008, 8.004, -5.715], [-1.983, 8.006, -5.725], [-6.0, 8.0, -5.722], [2.005, 4.008, -5.726], [-2.006, 3.998, -5.73], [-6.003, 10.005, -4.164], [-2.001, 6.003, -4.164], [-6.003, 6.003, -4.164], [2.001, 2.001, -4.164], [-2.001, 2.001, -4.164], [-8.004, 6.003, -2.616], [0.0, 6.003, -2.616], [-4.002, 6.003, -2.616], [-8.004, 10.005, -2.616], [0.0, 2.001, -2.616], [-8.004, 8.004, -1.308], [-4.002, 4.002, -1.308], [-4.002, 8.004, -1.308], [0.0, 0.0, -1.308], [0.0, 4.002, -1.308], [-10.005, 8.004, 0.0], [-2.001, 8.004, 0.0], [-6.003, 8.004, 0.0], [2.001, 4.002, 0.0], [-2.001, 4.002, 0.0], [-6.003, 10.005, 1.549], [-2.001, 6.003, 1.549], [-6.003, 6.003, 1.549], [2.001, 2.001, 1.549], [-2.001, 2.001, 1.549], [-8.004, 6.003, 3.098], [0.0, 6.003, 3.098], [-4.002, 6.003, 3.098], [-8.004, 10.005, 3.098], [0.0, 2.001, 3.098], [-8.004, 8.004, 4.406], [-4.002, 4.002, 4.406], [-4.002, 8.004, 4.406], [0.0, 0.0, 4.406], [0.0, 4.002, 4.406], [-9.994, 8.008, 5.729], [-2.009, 8.038, 5.708], [-5.994, 7.964, 5.709], [2.001, 3.998, 5.702], [-2.011, 3.988, 5.73], [-2.08, 6.035, 7.218], [-5.935, 9.968, 7.222], [-9.967, 10.031, 7.264], [-2.048, 1.967, 7.266], [-6.004, 6.002, 7.319], [-0.002, 1.99, 8.785], [-0.104, 6.049, 8.777], [-7.914, 9.941, 8.781], [-8.006, 5.965, 8.875], [-4.005, 6.029, 8.879], [-0.4, 4.027, 9.951], [-11.621, 7.958, 9.957], [-4.121, 4.017, 10.162], [-7.889, 7.971, 10.164], [-4.003, 8.001, 10.259], [-2.192, 3.95, 11.553], [-9.822, 8.008, 11.557], [-5.983, 4.144, 11.602], [-6.024, 7.856, 11.602], [0.958, 4.168, 11.785], [3.015, 3.836, 11.788], [-3.895, 3.784, 13.486], [-8.148, 8.275, 13.489], [-1.623, 1.659, 13.513], [-6.023, 6.018, 13.513], [1.582, 2.382, 13.53], [-5.116, 9.227, 13.546], [-2.943, 6.836, 13.557], [-0.716, 4.683, 13.618], [-7.329, 11.375, 13.629], [-7.782, 6.49, 15.212], [-4.266, 5.562, 15.215], [0.631, 6.024, 15.228], [-0.243, 2.9, 15.229], [-3.35, 8.688, 15.223], [0.199, 1.148, 15.231], [-4.7, 7.367, 15.227], [-8.674, 10.029, 15.238], [-6.888, 9.578, 15.24], [-1.156, 6.476, 15.24], [1.108, 4.244, 15.266], [-2.051, 3.361, 15.27], [2.852, 3.806, 15.27], [-2.508, 5.105, 15.267], [-9.991, 8.69, 15.273], [-6.437, 7.825, 15.27], [-5.61, 4.226, 15.269], [-9.535, 6.949, 15.274], [-5.123, 9.146, 17.03], [-6.024, 6.029, 17.027], [-7.349, 11.371, 17.035], [-8.232, 8.26, 17.035], [-1.581, 1.581, 17.033], [1.538, 2.474, 17.036], [-3.815, 3.799, 17.033], [-0.697, 4.69, 17.033], [-2.923, 6.915, 17.029], [-4.694, 7.357, 18.784], [-5.587, 4.243, 18.785], [-6.911, 9.583, 18.784], [-7.802, 6.469, 18.783], [2.868, 3.8, 18.788], [-10.025, 8.693, 18.787], [0.639, 6.019, 18.785], [-0.248, 2.909, 18.785], [-2.474, 5.131, 18.784], [-3.349, 8.701, 18.784], [-4.243, 5.587, 18.782], [-9.571, 6.925, 18.786], [-6.458, 7.813, 18.786], [0.209, 1.143, 18.786], [-8.682, 10.039, 18.786], [-2.02, 3.364, 18.786], [1.095, 4.254, 18.788], [-1.132, 6.475, 18.783], [-5.133, 9.144, 20.553], [-6.024, 6.031, 20.552], [-7.356, 11.369, 20.554], [-8.245, 8.256, 20.552], [-1.578, 1.584, 20.553], [1.536, 2.474, 20.554], [-3.803, 3.806, 20.552], [-0.69, 4.696, 20.553], [-2.913, 6.92, 20.552], [-4.694, 7.358, 22.317], [-5.583, 4.246, 22.316], [-6.916, 9.582, 22.315], [-7.806, 6.469, 22.317], [2.866, 3.802, 22.318], [-10.029, 8.694, 22.316], [0.643, 6.023, 22.316], [-0.247, 2.912, 22.318], [-2.471, 5.134, 22.315], [-3.35, 8.703, 22.315], [-4.24, 5.589, 22.316], [-9.575, 6.925, 22.318], [-6.463, 7.814, 22.317], [0.208, 1.144, 22.316], [-8.686, 10.037, 22.318], [-2.017, 3.367, 22.318], [1.096, 4.257, 22.316], [-1.127, 6.478, 22.317], [-5.136, 9.145, 24.073], [-6.023, 6.035, 24.072], [-7.36, 11.368, 24.072], [-8.251, 8.254, 24.072], [-1.575, 1.589, 24.075], [1.536, 2.48, 24.074], [-3.802, 3.806, 24.071], [-0.689, 4.697, 24.075], [-2.911, 6.922, 24.07]]}, "structure_relaxed_in_r2scan": {"lattice_angstrom": [[4.002, 4.002, 0.0], [-12.006, 8.004, 0.0], [-5.083, 1.074, 40.843]], "species": ["B", "B", "B", "B", "B", "B", "B", "B", "B", "B", "B", "B", "B", "B", "B", "B", "B", "B", "Sc", "Sc", "Sc", "Sc", "Sc", "Sc", "Sc", "Sc", "Sc", "P", "P", "P", "P", "P", "In", "In", "In", "In", "In", "P", "P", "P", "P", "P", "Ga", "Ga", "Ga", "Ga", "Ga", "P", "P", "P", "P", "P", "In", "In", "In", "In", "In", "P", "P", "P", "P", "P", "Ga", "Ga", "Ga", "Ga", "Ga", "P", "P", "P", "P", "P", "In", "In", "In", "In", "In", "P", "P", "P", "P", "P", "Ga", "Ga", "Ga", "Ga", "Ga", "P", "P", "P", "P", "P", "In", "In", "In", "In", "In", "P", "P", "P", "P", "P", "Ga", "Ga", "Ga", "Ga", "Ga", "P", "P", "P", "P", "P", "P", "Sc", "Sc", "Sc", "Sc", "Sc", "Sc", "Sc", "Sc", "Sc", "B", "B", "B", "B", "B", "B", "B", "B", "B", "B", "B", "B", "B", "B", "B", "B", "B", "B", "Sc", "Sc", "Sc", "Sc", "Sc", "Sc", "Sc", "Sc", "Sc", "B", "B", "B", "B", "B", "B", "B", "B", "B", "B", "B", "B", "B", "B", "B", "B", "B", "B", "Sc", "Sc", "Sc", "Sc", "Sc", "Sc", "Sc", "Sc", "Sc", "B", "B", "B", "B", "B", "B", "B", "B", "B", "B", "B", "B", "B", "B", "B", "B", "B", "B", "Sc", "Sc", "Sc", "Sc", "Sc", "Sc", "Sc", "Sc", "Sc"], "cartesian_positions_angstrom": [[2.59, 4.051, -15.071], [-2.261, 3.637, -15.082], [-6.7, 8.08, -15.071], [-5.85, 4.491, -15.084], [-9.822, 7.202, -15.044], [-4.964, 7.612, -15.052], [-10.29, 8.939, -15.04], [0.849, 4.517, -15.056], [-0.514, 3.174, -15.04], [-1.382, 6.749, -15.03], [-2.724, 5.387, -15.031], [-3.6, 8.957, -15.036], [-8.952, 10.296, -14.999], [0.39, 6.292, -15.029], [-0.057, 1.396, -15.02], [-7.162, 9.844, -15.005], [-8.055, 6.739, -15.018], [-4.503, 5.844, -15.024], [1.249, 2.717, -13.414], [-0.908, 4.958, -13.428], [-3.214, 7.176, -13.418], [-5.364, 9.436, -13.398], [-7.672, 11.64, -13.354], [-8.43, 8.497, -13.355], [-4.048, 4.06, -13.366], [-6.268, 6.247, -13.368], [-1.841, 1.868, -13.365], [-10.011, 7.971, -11.429], [-5.898, 4.148, -11.47], [-2.148, 3.89, -11.476], [-6.217, 8.006, -11.458], [2.236, 4.038, -11.468], [-2.007, 6.016, -9.995], [-9.974, 10.008, -9.907], [-6.028, 9.994, -9.86], [-6.023, 6.056, -9.826], [-1.984, 1.975, -9.831], [-0.036, 5.989, -8.363], [-3.971, 6.03, -8.357], [0.033, 2.018, -8.326], [-8.014, 10.005, -8.303], [-8.026, 5.996, -8.305], [-8.013, 8.003, -7.01], [-4.001, 4.006, -7.062], [-3.99, 8.001, -7.01], [0.002, 0.01, -7.022], [-0.008, 4.011, -7.021], [-10.01, 8.005, -5.705], [-1.985, 8.006, -5.719], [-6.001, 8.0, -5.713], [1.998, 4.011, -5.717], [-2.013, 4.0, -5.724], [-6.003, 10.005, -4.164], [-2.001, 6.003, -4.164], [-6.003, 6.003, -4.164], [2.001, 2.001, -4.164], [-2.001, 2.001, -4.164], [-8.004, 6.003, -2.616], [0.0, 6.003, -2.616], [-4.002, 6.003, -2.616], [-8.004, 10.005, -2.616], [0.0, 2.001, -2.616], [-8.004, 8.004, -1.308], [-4.002, 4.002, -1.308], [-4.002, 8.004, -1.308], [0.0, 0.0, -1.308], [0.0, 4.002, -1.308], [-10.005, 8.004, 0.0], [-2.001, 8.004, 0.0], [-6.003, 8.004, 0.0], [2.001, 4.002, 0.0], [-2.001, 4.002, 0.0], [-6.003, 10.005, 1.549], [-2.001, 6.003, 1.549], [-6.003, 6.003, 1.549], [2.001, 2.001, 1.549], [-2.001, 2.001, 1.549], [-8.004, 6.003, 3.098], [0.0, 6.003, 3.098], [-4.002, 6.003, 3.098], [-8.004, 10.005, 3.098], [0.0, 2.001, 3.098], [-8.004, 8.004, 4.406], [-4.002, 4.002, 4.406], [-4.002, 8.004, 4.406], [0.0, 0.0, 4.406], [0.0, 4.002, 4.406], [-9.997, 8.007, 5.73], [-2.01, 8.038, 5.708], [-5.995, 7.969, 5.709], [2.0, 4.0, 5.704], [-2.01, 3.994, 5.731], [-2.075, 6.036, 7.237], [-5.938, 9.969, 7.241], [-9.967, 10.03, 7.281], [-2.049, 1.968, 7.283], [-6.003, 6.002, 7.33], [-0.003, 1.991, 8.799], [-0.101, 6.045, 8.794], [-7.916, 9.953, 8.796], [-8.003, 5.975, 8.887], [-4.005, 6.025, 8.891], [-0.403, 4.021, 10.001], [-11.623, 7.968, 10.01], [-4.124, 4.014, 10.191], [-7.891, 7.981, 10.19], [-4.006, 8.004, 10.278], [-2.207, 3.956, 11.574], [-9.811, 8.023, 11.572], [-5.985, 4.149, 11.615], [-6.028, 7.878, 11.614], [0.964, 4.243, 11.81], [2.998, 3.788, 11.815], [-3.879, 3.773, 13.549], [-8.169, 8.284, 13.554], [-1.609, 1.647, 13.552], [-6.028, 6.022, 13.54], [1.563, 2.4, 13.563], [-5.119, 9.207, 13.595], [-2.928, 6.85, 13.6], [-0.722, 4.675, 13.657], [-7.321, 11.385, 13.659], [-7.789, 6.487, 15.215], [-4.26, 5.568, 15.216], [0.638, 6.017, 15.235], [-0.251, 2.907, 15.245], [-3.344, 8.695, 15.221], [0.208, 1.144, 15.244], [-4.703, 7.36, 15.228], [-8.684, 10.041, 15.242], [-6.896, 9.584, 15.24], [-1.152, 6.472, 15.244], [1.11, 4.258, 15.29], [-2.036, 3.364, 15.298], [2.852, 3.797, 15.3], [-2.507, 5.106, 15.273], [-10.016, 8.688, 15.295], [-6.44, 7.826, 15.279], [-5.611, 4.228, 15.281], [-9.548, 6.946, 15.286], [-5.123, 9.147, 17.028], [-6.026, 6.027, 17.027], [-7.351, 11.365, 17.04], [-8.234, 8.263, 17.033], [-1.576, 1.581, 17.038], [1.532, 2.469, 17.038], [-3.816, 3.793, 17.031], [-0.697, 4.694, 17.038], [-2.925, 6.909, 17.026], [-4.704, 7.351, 18.777], [-5.597, 4.236, 18.795], [-6.922, 9.573, 18.772], [-7.811, 6.462, 18.766], [2.857, 3.795, 18.785], [-10.034, 8.684, 18.784], [0.629, 6.016, 18.77], [-0.258, 2.901, 18.78], [-2.486, 5.121, 18.78], [-3.343, 8.708, 18.768], [-4.239, 5.593, 18.768], [-9.567, 6.933, 18.788], [-6.454, 7.822, 18.789], [0.213, 1.151, 18.775], [-8.677, 10.043, 18.778], [-2.018, 3.372, 18.786], [1.102, 4.261, 18.779], [-1.126, 6.485, 18.78], [-5.133, 9.144, 20.53], [-6.024, 6.03, 20.53], [-7.36, 11.364, 20.534], [-8.248, 8.252, 20.534], [-1.577, 1.584, 20.538], [1.534, 2.473, 20.537], [-3.805, 3.8, 20.534], [-0.692, 4.694, 20.536], [-2.915, 6.915, 20.53], [-4.704, 7.35, 22.293], [-5.595, 4.238, 22.291], [-6.927, 9.572, 22.27], [-7.814, 6.462, 22.283], [2.858, 3.796, 22.292], [-10.04, 8.687, 22.285], [0.635, 6.015, 22.279], [-0.256, 2.904, 22.296], [-2.483, 5.125, 22.276], [-3.343, 8.711, 22.27], [-4.235, 5.593, 22.28], [-9.571, 6.932, 22.294], [-6.458, 7.821, 22.285], [0.211, 1.15, 22.274], [-8.682, 10.043, 22.291], [-2.015, 3.372, 22.297], [1.1, 4.266, 22.281], [-1.124, 6.485, 22.296], [-5.136, 9.143, 24.022], [-6.021, 6.036, 24.027], [-7.362, 11.363, 24.027], [-8.256, 8.244, 24.028], [-1.575, 1.589, 24.035], [1.539, 2.481, 24.033], [-3.807, 3.798, 24.032], [-0.692, 4.689, 24.032], [-2.912, 6.918, 24.026]]}}], "notes_on_the_results": {"notes": ["in cell 1 the two interfaces together are rich in the semiconductor's anions, as the search could choose among a face's endings and add atoms; a real contact with fewer to draw on could have another barrier", "the search could add or remove atoms at the chemical potentials given, as if from a reservoir, and the interface energy includes what that gained; had the two crystals been their only source, with pure elements left over or the alloy's proportions shifted, the same cells would give 1.95 J/m², or less if those elements reacted in turn", "along (001) this ordered alloy is a stack of pure planes, and the search tried only three of each face's four endings, so which parent compound's layer meets the contact, and a surplus of up to a plane, may come from that limit or from only a slight preference"]}, "run_times": ["structure search with the learned potential PET-MAD, 8 runs (193 to 258 atoms): 921 to 1,837 s each on 16 vCPUs (AMD EPYC).", "r²SCAN relaxation in our DFT code (203 atoms): 246 s on 16 vCPUs (Intel Xeon).", "r²SCAN single point in our DFT code (203 atoms): 901 s on 16 vCPUs (AMD EPYC)."]}